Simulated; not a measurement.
{"formula": "SrSbAs", "space_group": "P2_1/m", "property": "orbital make-up of the electronic states", "method": {"name": "r²SCAN+rVV10, with Löwdin's projections of the states", "program": "our DFT code", "known_error": "In our tests on 61 crystals, our DFT code and VASP agreed within 0.05 eV on a centre and 1 point on a share nine times in ten, but another choice of orbitals often changes a share by 10 to 60% of itself, and typically moves a centre by 0.1 eV, or by 0.3 for an early metal's d and 0.7 for a metal's p."}, "notes": ["Our DFT code projects the states on free atoms' orbitals, made orthogonal by Löwdin's method, and our own script averages over energy, so counts and shares are approximate.", "A shell's centre is the mean energy of the middle 80% of its filled states, over all its element's atoms, and its marks are the means around their 10% and 90% points. Its count includes its share of the bonds, so a formally empty shell has one too.", "Energies are from the Fermi level, and states are counted down to −17 eV. A shell may have gaps between its marks, so its centre is a mean and needn't be a level. Weight in a distant band can pull a mark far out, and the centre too.", "Densities of states are of both spins, and are converged to about 5%, except beside narrow peaks and in dips. Those at the Fermi level are averaged over about 0.1 eV, so beside a steep edge they take in its tail.", "The rest of the states lies in shells that aren't named, such as most elements' outer s, or in no orbital, as between the atoms. Most metals' empty p shells aren't projected on, so their neighbours' counts and shares take in part of that weight.", "The empty d shell of Sr is projected on for the shares, and not for the counts.", "The d shell of Sr is wide enough to take in part of the neighbours' states, so its weight at the Fermi level can be too high.", "These states are calculated without spin–orbit coupling, which would split Sb 5p."], "structure": {"cell": {"a": 4.551, "b": 4.472, "c": 8.988, "beta": 92.85}, "sites": [["Sr", "2e", 0.2401, 0.25, 0.3316], ["Sb", "2e", 0.2887, 0.25, 0.9614], ["As", "2e", 0.2621, 0.25, 0.6758]], "relaxed_in": "r²SCAN+rVV10", "starting_structure": "a calculated one from the Alexandria database"}, "values": {"filled_shells": {"Sb 5s": {"electrons_per_atom": 1.7, "centre_eV": -9.67, "lower_mark_eV": -12.1, "upper_mark_eV": -4.9}, "Sb 5p": {"electrons_per_atom": 3.3, "centre_eV": null, "lower_mark_eV": null, "upper_mark_eV": -1.0}, "As 4s": {"electrons_per_atom": 1.7, "centre_eV": -10.46, "lower_mark_eV": -11.9, "upper_mark_eV": -7.3}, "As 4p": {"electrons_per_atom": 4.4, "centre_eV": -2.23, "lower_mark_eV": -4.3, "upper_mark_eV": -0.9}}, "states_at_the_fermi_level_per_eV_per_atom": 0.021, "mean_states_per_eV_per_atom_in_ranges_from_the_fermi_level": {"−1.5 to 0 eV": 0.45, "−0.3 to 0 eV": 0.044, "0 to 0.3 eV": 0.023, "0 to 1.5 eV": 0.31}, "shares_at_the_fermi_level_percent": {"Sb 5p": 51, "As 4p": 25, "Sb 5s": 11, "Sr 4d": 9, "As 4s": 1, "the rest": 4}, "states_at_the_fermi_level_per_eV_per_atom_of_its_element": {"Sr 4d": 0.005, "Sb 5s": 0.007, "Sb 5p": 0.032, "As 4s": 0.0, "As 4p": 0.016}}, "ground_state": {"method": "r²SCAN+rVV10", "program": "our DFT code", "energy_above_hull_meV_per_atom": 18, "magnetic_order": "none"}, "notes_on_the_results": {"notes": ["Part of Sb 5p lies far down, among the s bands, which pull its lower mark down to −8.0 eV, and can pull its centre too, which comes out at −3.48 eV, so neither is given as a value.", "Within 1.5 eV of the Fermi level the density of states, per eV and atom and averaged over about 0.1 eV, is highest (0.73) at −1.15 eV. Within 1.5 eV of the Fermi level it is lowest (0.008) at +0.05 eV.", "The remaining notes are on the crystal's structure and ground state.", "The crystal lies 18 meV per atom above another structure of this formula, one from Alexandria in space group P2_1/m too but with its atoms arranged differently."]}, "run_times": {"this_property": ["Our DFT code, r²SCAN+rVV10 single point with density of states, 2 runs (6 atoms, 196 k-points, 1,800-point k-mesh for the density of states): 27 to 28 s each on 16 vCPUs (AMD EPYC).", "Of these, the runs added for the analysis of the shells (methods run: r²SCAN+rVV10) used 7.5 vCPU-minutes.", "Of these, the runs added for the analysis of the Fermi level (methods run: r²SCAN+rVV10) used 7.2 vCPU-minutes.", "A calculation may also rest on runs that weren't added for it."]}}